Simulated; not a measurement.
{"formula": "C15H13BrO4", "space_group": "P-1", "property": "relaxed structure and formation energy", "method": {"name": "r²SCAN+rVV10", "program": "dft", "known_error": "On molecular and organic crystals with hydrogen in our tests, none with a Hubbard U, it put 14 formation energies 0.1 eV per atom below their measured enthalpies, and made volumes 5% too small, on average. Its competing phases and elements may have used any of our builds. Put on one zero, their energies agreed within 0.13 meV per atom in nine of ten, but about one magnetic run in fifty ended in another state."}, "notes": ["The hull is built from a list of measured and predicted phases of these elements, in the same method. Most of those were relaxed by a learned potential and then loosely by DFT, which in a few left the potential's cell as it was.", "The formation energy leaves out zero-point energy, which matters with so much hydrogen.", "The cohesive energy is relative to free atoms, and not to free molecules.", "An organic compound can lie far above the hull and still keep, since its bonds change only over high barriers.", "The groups are judged by their atoms' distances, and leave out bonds to metals.", "A label such as C1 counts that element's sites, in the structure's order.", "The formation energy is relative to graphite, H₂ molecules, O₂ molecules and solid Br₂.", "Our list of phases has no other structure of this formula, so none was compared.", "In a crystal of molecules, the gap in r²SCAN+rVV10 was typically 35 to 45% narrower than by G₀W₀ in our tests."], "values": {"formation_energy_eV_per_atom": -0.233, "energy_above_hull_meV_per_atom": 230, "cohesive_energy_eV_per_atom": 5.05, "band_gap_eV": 4.01, "gap_is_direct": false, "least_direct_gap_eV": 4.03, "density_g_per_cm3": 1.77, "volume_Å3_per_atom": 9.59, "magnetic_order": "none", "covalent_groups_of_non_metals_per_formula_unit": {"C15H13BrO4": 1}, "dimensions_of_bonding": 0, "is_polar": false, "nearest_neighbours_Å": {"C–H": 1.08, "C–O": 1.2, "C–C": 1.33, "C–Br": 1.91}, "neighbours": {"C1": "2 O at 1.20 and 1.36 Å (118° apart) and 1 C at 1.52 Å", "C2, C4, C9 and C14": "1 H at 1.08 Å and 2 C at 1.39 Å (C–C–C 119 to 121°)", "C3": "1 O at 1.39 Å and 2 C at 1.39 Å", "C5": "3 H at 1.09 Å and 1 O at 1.44 Å", "C6": "2 H at 1.09 and 1.10 Å (107° apart) and 2 C at 1.50 and 1.52 Å (C–C–C 112°)", "C7, C11 and C13": "1 H at 1.10 Å and 3 C at 1.50 to 1.54 Å", "C8": "3 C (2 at 1.39 and 1 at 1.50 Å)", "C10": "1 H at 1.09 Å and 2 C at 1.33 and 1.50 Å (C–C–C 123°)", "C12": "2 C at 1.33 and 1.51 Å (126° apart) and 1 Br at 1.91 Å", "C15": "2 O at 1.21 and 1.34 Å (123° apart) and 1 C at 1.52 Å", "H1, H2, H3, H4, H5, H6, H7, H8, H9, H10, H11, H12 and H13": "1 C at 1.08 to 1.10 Å", "O1 and O4": "2 C at 1.34 to 1.44 Å (115 to 121° apart)", "O2 and O3": "1 C at 1.20 to 1.21 Å", "Br": "1 C at 1.91 Å"}, "lowest_mixture_of_other_formulas": [{"formula": "(H3O)Br·3H2O", "space_group": "P2_1", "share_of_atoms": 0.424, "formation_energy_eV_per_atom": -0.999, "structure_is_from": "the Materials Project"}, {"formula": "C", "share_of_atoms": 0.424}, {"formula": "CH4", "space_group": "I-43m", "share_of_atoms": 0.151, "formation_energy_eV_per_atom": -0.258, "structure_is_from": "the Materials Project"}], "energy_above_that_mixture_meV_per_atom": 230}, "structure": {"cell": {"a": 6.592, "b": 7.932, "c": 13.235, "alpha": 101.82, "beta": 93.09, "gamma": 109.53}, "sites": [["C", "2i", 0.0133, 0.0645, 0.2322], ["C", "2i", 0.0664, 0.2654, 0.0115], ["C", "2i", 0.0427, 0.8473, 0.0841], ["C", "2i", 0.0485, 0.6611, 0.9185], ["C", "2i", 0.1221, 0.4519, 0.6604], ["C", "2i", 0.2543, 0.1105, 0.4355], ["C", "2i", 0.2593, 0.1466, 0.252], ["C", "2i", 0.2619, 0.8855, 0.1128], ["C", "2i", 0.2698, 0.7009, 0.9441], ["C", "2i", 0.3042, 0.9394, 0.3966], ["C", "2i", 0.3287, 0.2464, 0.367], ["C", "2i", 0.3583, 0.8965, 0.3017], ["C", "2i", 0.3681, 1.0037, 0.2191], ["C", "2i", 0.3748, 0.812, 0.0408], ["C", "2i", 0.4294, 0.6467, 0.6069], ["H", "2i", -0.0365, 0.572, 0.8441], ["H", "2i", 0.0145, 0.5262, 0.6481], ["H", "2i", 0.0885, 0.3904, 0.7267], ["H", "2i", 0.0799, 0.0765, 0.4388], ["H", "2i", 0.1059, 0.3465, 0.5902], ["H", "2i", 0.2392, 0.296, 0.0291], ["H", "2i", 0.2545, 0.3517, 0.3854], ["H", "2i", 0.302, 0.8512, 0.4496], ["H", "2i", 0.3049, 0.2459, 0.203], ["H", "2i", 0.3356, 0.1746, 0.5153], ["H", "2i", 0.359, 0.6442, 0.8885], ["H", "2i", 0.4531, 0.1556, 0.9376], ["H", "2i", 0.4601, 0.9244, 0.7856], ["O", "2i", 0.081, 0.083, 0.8494], ["O", "2i", 0.1043, 0.8759, 0.7168], ["O", "2i", 0.3258, 0.6169, 0.5228], ["O", "2i", 0.3439, 0.5777, 0.6855], ["Br", "2i", 0.4497, 0.6892, 0.2677]], "relaxed_in": "r²SCAN+rVV10", "before_relaxation": {"source": "a measured one from the Crystallography Open Database", "space_group": "P-1", "cell": {"a": 6.709, "b": 8.077, "c": 13.723, "alpha": 103.96, "beta": 93.89, "gamma": 109}, "sites": [["C", "2i", 0.0245, 0.0555, 0.2274], ["C", "2i", 0.0409, 0.2682, 0.015], ["C", "2i", 0.0623, 0.8411, 0.0813], ["C", "2i", 0.0754, 0.6607, 0.9187], ["C", "2i", 0.1262, 0.4598, 0.6489], ["C", "2i", 0.2558, 0.1082, 0.4298], ["C", "2i", 0.2673, 0.1389, 0.2519], ["C", "2i", 0.2763, 0.8786, 0.1142], ["C", "2i", 0.2913, 0.6994, 0.9481], ["C", "2i", 0.3042, 0.9369, 0.3906], ["C", "2i", 0.3305, 0.2404, 0.3656], ["C", "2i", 0.3582, 0.891, 0.2995], ["C", "2i", 0.3753, 0.9968, 0.221], ["C", "2i", 0.3908, 0.808, 0.0453], ["C", "2i", 0.4307, 0.6535, 0.6043], ["H", "2i", 0.0037, 0.5808, 0.8491], ["H", "2i", 0.036, 0.5294, 0.6322], ["H", "2i", 0.0791, 0.4114, 0.7073], ["H", "2i", 0.0982, 0.075, 0.4279], ["H", "2i", 0.1106, 0.3559, 0.5883], ["H", "2i", 0.1963, 0.295, 0.036], ["H", "2i", 0.2573, 0.3316, 0.3791], ["H", "2i", 0.2953, 0.8543, 0.4352], ["H", "2i", 0.3194, 0.2265, 0.2108], ["H", "2i", 0.3302, 0.1693, 0.5015], ["H", "2i", 0.3753, 0.6491, 0.8993], ["H", "2i", 0.4534, 0.1642, 0.9339], ["H", "2i", 0.469, 0.9441, 0.7803], ["O", "2i", 0.0645, 0.0919, 0.8549], ["O", "2i", 0.0929, 0.8853, 0.7257], ["O", "2i", 0.3292, 0.6305, 0.5236], ["O", "2i", 0.3482, 0.5796, 0.6762], ["Br", "2i", 0.4424, 0.6828, 0.2657]]}}, "measured": ["Measured at 200 K: a = 6.709 Å, b = 8.077 Å, c = 13.723 Å, α = 103.96°, β = 93.89° and γ = 109.00° (Pearson et al., Organic & Biomolecular Chemistry, 2008; COD 7150829). The relaxed volume is 6.1% smaller. In the measured cell, the relaxed fractional coordinates put every atom but H within 0.19 Å of its measured place, and every H within 0.37 Å. A measured place of H is often rough, above all where it was found with X-rays, which hardly see H and put it too near the atom that it is bonded to."], "notes_on_the_results": {"notes": ["DFT reaches this structure both by itself and after a learned potential has taken the relaxation's first steps. No distortion of lower symmetry was looked for, except any that an order of spins or orbitals brings, so the crystal may be unstable against one.", "Its volume ends 6% smaller than in the measured structure from which it began. The calculation leaves out thermal and zero-point expansion.", "The strongest bonds, judged by their lengths, form separate C₁₅H₁₃O₄Br groups, and the shortest contact between those is H–H at 2.28 Å. Between atoms other than H it is O–Br at 3.01 Å.", "No moments survive from a start with parallel spins.", "The band gap is indirect, from the zone-boundary point k = (0, 0.5, 0) to Γ. The least direct gap lies at Γ. Here k is in the reciprocal axes of the conventional cell."]}, "run_times": {"relaxation_and_ground_state": ["The learned potential PET-MAD, first guess at the structure, which DFT may not use (66 atoms): 69 s on 4 vCPUs (AMD EPYC).", "r²SCAN+rVV10 single point, 2 runs (66 atoms, 18 k-points, spin-polarised): 16 to 25 s each on 16 vCPUs.", "r²SCAN+rVV10 relaxation, 4 runs (66 atoms): from 8 s (18 k-points, 2 steps) to 31 s (18 k-points, 14 steps) on 16 vCPUs (AMD EPYC), summing to 80 s.", "r²SCAN+rVV10 single point with band energies, 2 runs (66 atoms, 18 k-points): 14 s (bands at 39 k-points) and 23 s (bands at 87 k-points) on 16 vCPUs (AMD EPYC).", "Together these used 47 vCPU-minutes."]}}